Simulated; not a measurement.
{"formula": "LaVO4", "space_group": "P2_1/c", "property": "the electronic and static permittivities, Born charges and optical vibrations at Γ", "method": {"name": "the dielectric response, starting from the crystal as relaxed in PBE0", "program": "our DFT code", "run_in": "PBE0", "by_quantity": ["birefringence: PBE0, of the electrons alone, at long wavelengths; in size", "refractive index: PBE0, of the electrons alone, at long wavelengths"], "in_general": "Perturbation theory gives the electronic permittivity and, except in most magnets, the Born charges. Where it can't take the ground state's functional, another stands in. Harmonic vibrations give the ions' part. Against measurements, r²SCAN's electronic permittivity was typically 5% off (HSE06's 2%), at worst 31% high or 66% low, and the top frequency 3%. Across 120 crystals, r²SCAN's static permittivity was typically 4% off below 20, and 21% above. Our DFT code gives the electrons' response and force constants. A repeat uses VASP. Our own scripts take slopes where runs give only forces or Berry phases, impose symmetry and sum rules, find the modes, and apply Gonze and Lee's formulas.", "caveats": ["Our DFT code calculated the response to a field and the vibrations at Γ by perturbation theory in PBE0, for the relaxed crystal. The force constants come from a coarser k-mesh than usual, and are corrected by the change that r²SCAN shows between the two. The field's k-mesh was a little too coarse. So the response is corrected by two thirds of the change that r²SCAN shows from that mesh to a converged one, since HSE06's electronic permittivity changed by about that share in our tests.", "Those differ slightly, which adds to the error of any difference between the runs, and can by itself fail a check."]}, "structure": {"cell": {"a": 6.71, "b": 7.284, "c": 8.391, "beta": 125.58}, "sites": [["La", "4e", 0.1796, 0.1549, 0.2794], ["V", "4e", 0.312, 0.6633, 0.1986], ["O", "4e", 0.1126, 0.6579, 0.6142], ["O", "4e", 0.1788, 0.002, 0.7522], ["O", "4e", 0.3444, 0.6028, 0.0214], ["O", "4e", 0.3953, 0.2178, 0.1188]], "relaxed_in": "PBE0", "starting_structure": "a measured one from the Crystallography Open Database"}, "values": {"electronic_permittivity": 3.92, "static_permittivity": 15.3, "refractive_index": 1.979, "birefringence": 0.133, "lowest_optical_vibration_at_Γ_in_cm⁻¹": 70, "highest_vibration_at_Γ_without_the_longitudinal_shift_in_cm⁻¹": 922, "highest_vibration_at_Γ_with_the_longitudinal_shift_in_cm⁻¹": 969}, "notes_on_the_results": {"notes": ["Our DFT code calculated the response to a field and the vibrations at Γ by perturbation theory in PBE0, for the relaxed crystal. The force constants come from a coarser k-mesh than usual, and are corrected by the change that r²SCAN shows between the two. The field's k-mesh was a little too coarse. So the response is corrected by two thirds of the change that r²SCAN shows from that mesh to a converged one, since HSE06's electronic permittivity changed by about that share in our tests. Uncorrected, its mean is 3.89.", "Electronic permittivity ε∞, with the ions held: 3.78 along b, and from 3.72 to 4.25 in the plane of a and c, with a mean of 3.92. Well below the gap and above the vibrations, the mean gives a refractive index of 1.979, and the birefringence is 0.133.", "Born charges in e, as means over directions: La +4.53 (principal values +4.18, +4.41 and +4.99), V +3.92 (principal values +3.42, +3.61 and +4.74), O1 −2.17 (principal values −3.65, −1.70 and −1.16), O2 −2.17 (principal values −3.80, −1.84 and −0.87), O3 −2.04 (principal values −3.70, −1.42 and −1.00), O4 −2.08 (principal values −3.64, −1.78 and −0.81).", "Static permittivity, with the ions free and the cell held: 13.5 along b, and from 13.4 to 19.0 in the plane of a and c, with a mean of 15.3. Of the 11.4 that the ions add to the mean, 2.75 comes from the vibration at 165 cm⁻¹ (kinetic energy 43% La, 43% O and 14% V), 1.68 from that at 155 cm⁻¹ (58% O, 29% La and 13% V) and 1.45 from that at 168 cm⁻¹ (39% O, 32% V and 30% La). The lowest vibration that adds 0.1 or more is at 81 cm⁻¹ (80% La and 13% O), and adds 0.20. The polar vibrations' mean frequency, weighted by what each adds and taken over inverse squares, is 151 cm⁻¹.", "Optical vibrations at Γ, without the longitudinal shift, run from 70 to 922 cm⁻¹, and number 69. The lowest one's kinetic energy is 73% La and 21% O, and the highest one's 84% O and 16% V. With the field that a long polar wave brings, the highest frequency in any direction is 969 cm⁻¹, and that vibration's kinetic energy is 67% O and 33% V."]}, "run_times": {"this_calculation": ["Our DFT code, PBE0 DFPT Γ-point phonons with their ground state (24 atoms, 12 k-points): 54 min on 16 vCPUs (Intel Xeon).", "Our DFT code, r²SCAN DFPT Γ-point phonons with their ground state, 2 runs (24 atoms): 29 s (12 k-points) and 53 s (36 k-points) on 16 vCPUs.", "Our DFT code, PBE0 single point (24 atoms, 8 k-points): 14 s on 16 vCPUs (AMD EPYC).", "Our DFT code, PBE0 DFPT permittivity and Born charges with their ground state (24 atoms, 8 k-points): 7.0 min on 16 vCPUs (AMD EPYC).", "Our DFT code, r²SCAN DFPT permittivity and Born charges with their ground state (24 atoms, 8 k-points): 67 s on 16 vCPUs (AMD EPYC).", "Our DFT code, r²SCAN DFPT permittivity and Born charges with their ground state (24 atoms, 36 k-points, 36-point k-mesh for the density and further k-points of its own for the field's response): 18 s on 16 vCPUs (AMD EPYC).", "Together these used 17 vCPU-hours."]}}